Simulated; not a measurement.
{"formula": "K2ZrSi3O9", "space_group": "P6_3/m", "property": "Bader charges", "method": {"name": "r²SCAN, with Bader's analysis of the density", "program": "our DFT code", "known_error": "In our tests on over 100 crystals, our DFT code's and VASP's mean charges of an element differed by 0.01 e in the median, and by about 0.3 e at most, in perchlorates, where our DFT code's match a calculation with all the electrons."}, "notes": ["Sites are numbered by element in the order of the structure's list, and are given only where an element's atoms differ by 0.05 e or more.", "A Bader charge is not an oxidation state: in a salt it's usually smaller, and in an alloy it also counts how the atoms share the space.", "Our own script averages the atoms' charges, and gives any maximum of the density on a bond between two like atoms of a non-metal or metalloid to those atoms.", "The remaining notes are on the crystal's structure and ground state.", "The gap in r²SCAN is typically 20 to 30% too narrow, by our tests."], "values": {"mean_charges_e": {"K": 0.89, "Zr": 2.79, "Si": 3.33, "O": -1.62}, "charges_of_unlike_sites_e": {"O1": -1.7, "O2": -1.57}, "mean_basin_volumes_Å3": {"K": 20.8, "Zr": 9.9, "Si": 2.8, "O": 17.0}}, "structure": {"cell": {"a": 6.927, "c": 10.242}, "sites": [["K", "4f", "1/3", "2/3", 0.0547], ["Zr", "2b", 0, 0, 0], ["Si", "6h", 0.3859, 0.1241, 0.25], ["O", "6h", 0.4841, 0.3949, 0.25], ["O", "12i", 0.0161, 0.7611, 0.6167]], "relaxed_in": "r²SCAN", "starting_structure": "a measured one from the Crystallography Open Database"}, "ground_state": {"method": "r²SCAN", "program": "our DFT code", "energy_above_hull_meV_per_atom": 0, "magnetic_order": "none"}, "run_times": {"this_property": ["Our DFT code, r²SCAN single point with Bader charges (30 atoms, 144 k-points): 19 s on 16 vCPUs (AMD EPYC)."]}}